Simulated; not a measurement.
{"material": "amorphous In₀.₆Ga₀.₄O₁.₅ on GaN", "family": "amorphous insulators on GaN and silicon carbide", "design": {"channel": "GaN", "host": "In", "guest": "Ga", "share": 0.4, "nitrogen": 0}, "what": "one cell of amorphous In₀.₆Ga₀.₄O₁.₅", "formula": "Ga19In29O72", "method": "Quenched from the melt with the learned potential PET-MAD, which also gave the vibrations, and relaxed with its cell in r²SCAN (our DFT code). The gap with vibrations is from one snapshot, so its difference from the gap at rest is noisy. A gap is at Γ. It passes over one filled level for every 20 anions, and up to as many empty ones that are spread over fewer than ten atoms. The optical permittivity is from r²SCAN in VASP.", "check_against_measurements": {"summary": "Barriers for holes were compared with 18 photoemission values from three groups, mostly of simple oxides on GaN. A change of insulator within one group's values was 0.63 eV off, against 1.03 eV for predicting no change, but among the metal oxides alone it was hardly better than predicting no change. Barriers for electrons failed the same check (1.6 eV off, no better than no change), and oxynitrides, the interface's own dipole and the other properties are unchecked.", "properties": {"barrier for holes": {"bar": "missed, with an error in a change of 0.63 eV, where 0.5 was allowed and predicting no change gives 1.03", "least_change_taken_as_resolved": "0.65 eV"}}, "failed": {"barrier for electrons": "an error in a change of 1.63 eV, against a bar of 0.50 and 1.60 for predicting no change"}}, "known_limit": "Against 12 measured cases on GaN and SiC, ten of this method's conduction edges were within about 0.8 eV, as often high as low. MgO's was about 3 eV too low, and that of an oxide of Al and Ti 1.5 eV too high. So a change in the barrier for electrons between insulators was no better than predicting none.", "caveats": ["By our own rule, a cell is partly crystallised if its cations' strongest Bragg peak is over half a perfect crystal's. Glassy ones have 0.15 to 0.4 of it, and some lie between.", "The hybrid's gaps of these glasses can miss those of real films by about 2 eV either way. Silica's is 9.9 eV against a measured 8.9 (Afanas'ev and Stesmans, 2000), and MgO's barriers on GaN are 2.3 eV for holes and 0.1 for electrons, against a measured 1.2 and 2.8 (Supardan and colleagues, 2019)."], "quench_ps": 14.4, "partly_crystallised": false, "density_g_cm3": 6.048, "optical_permittivity_zz": 4.087, "gap_ev": {"r2scan": 1.533, "hse06": 2.566, "dielectric_dependent_pbe0": 3.242, "dielectric_dependent_pbe0_with_vibrations": 3.174}, "cations": {"Ga": {"anions_around": 4.526, "median_bond_angstrom": 1.894}, "In": {"anions_around": 5.31, "median_bond_angstrom": 2.153}}, "largest_force_left_ev_angstrom": 0.033, "structure_from_learned_potential": {"lattice_angstrom": [[11.686, 0.0, 0.0], [0.0, 11.686, 0.0], [0.0, 0.0, 11.686]], "sites_fractional": [["O", 0.087, 0.2606, 0.9626], ["O", 0.8252, 0.4041, 0.6241], ["O", 0.9347, 0.5538, 0.2448], ["O", 0.7365, 0.1696, 0.6173], ["Ga", 0.4942, 0.9225, 0.6154], ["O", 0.4712, 0.9228, 0.7955], ["In", 0.7996, 0.006, 0.603], ["O", 0.6305, 0.9284, 0.0186], ["Ga", 0.9089, 0.4641, 0.5028], ["O", 0.6011, 0.3101, 0.7724], ["O", 0.5397, 0.701, 0.0487], ["O", 0.8894, 0.0258, 0.143], ["In", 0.3003, 0.068, 0.4791], ["O", 0.3651, 0.9153, 0.052], ["Ga", 0.0506, 0.0554, 0.1356], ["O", 0.7628, 0.4803, 0.8523], ["Ga", 0.4923, 0.6282, 0.9043], ["Ga", 0.5069, 0.8461, 0.0791], ["Ga", 0.1792, 0.2582, 0.6827], ["Ga", 0.8623, 0.5702, 0.1058], ["In", 0.1866, 0.8956, 0.9833], ["O", 0.871, 0.8484, 0.5634], ["In", 0.7563, 0.3578, 0.9956], ["In", 0.1131, 0.6906, 0.5473], ["O", 0.6912, 0.9994, 0.3534], ["Ga", 0.1726, 0.8834, 0.3121], ["In", 0.4203, 0.8173, 0.3561], ["O", 0.6506, 0.9134, 0.6446], ["Ga", 0.1782, 0.3971, 0.4934], ["O", 0.4798, 0.5124, 0.7679], ["O", 0.2532, 0.9261, 0.818], ["In", 0.997, 0.1429, 0.8502], ["O", 0.7169, 0.5008, 0.1215], ["O", 0.8361, 0.2524, 0.8607], ["O", 0.1644, 0.3979, 0.1459], ["O", 0.6672, 0.0732, 0.8472], ["In", 0.7863, 0.6606, 0.866], ["Ga", 0.3522, 0.8112, 0.7671], ["O", 0.4768, 0.4964, 0.999], ["O", 0.9435, 0.6165, 0.5121], ["O", 0.0323, 0.4908, 0.8655], ["O", 0.3886, 0.0492, 0.6331], ["In", 0.6224, 0.558, 0.4384], ["In", 0.1609, 0.6234, 0.8588], ["O", 0.8728, 0.6907, 0.0161], ["O", 0.5472, 0.6818, 0.3272], ["O", 0.1688, 0.553, 0.4572], ["O", 0.5887, 0.3903, 0.5344], ["O", 0.2246, 0.1587, 0.795], ["O", 0.4166, 0.1744, 0.3943], ["O", 0.2491, 0.1285, 0.0922], ["Ga", 0.2434, 0.2134, 0.9505], ["In", 0.4713, 0.3497, 0.8875], ["O", 0.9205, 0.4201, 0.0667], ["O", 0.8894, 0.6871, 0.7265], ["O", 0.0432, 0.8019, 0.3892], ["O", 0.7556, 0.2625, 0.1582], ["O", 0.8128, 0.7944, 0.2141], ["O", 0.926, 0.0444, 0.4762], ["In", 0.2948, 0.5682, 0.3384], ["In", 0.827, 0.8733, 0.0567], ["In", 0.2342, 0.2619, 0.2248], ["In", 0.648, 0.4669, 0.7003], ["O", 0.3033, 0.3581, 0.9347], ["In", 0.5631, 0.0964, 0.9892], ["O", 0.0906, 0.8445, 0.6273], ["Ga", 0.3588, 0.0337, 0.1581], ["O", 0.8689, 0.2394, 0.3637], ["O", 0.7841, 0.449, 0.4027], ["O", 0.0578, 0.0265, 0.977], ["O", 0.1466, 0.9872, 0.4362], ["O", 0.7545, 0.7046, 0.4228], ["O", 0.5049, 0.1038, 0.1758], ["O", 0.3889, 0.329, 0.1584], ["In", 0.7279, 0.2866, 0.4842], ["O", 0.5927, 0.2761, 0.0082], ["Ga", 0.3529, 0.0502, 0.7892], ["In", 0.5427, 0.5668, 0.1656], ["In", 0.9732, 0.8474, 0.7705], ["In", 0.3596, 0.5559, 0.6442], ["O", 0.6174, 0.7061, 0.8352], ["O", 0.2757, 0.3703, 0.3707], ["O", 0.2103, 0.6368, 0.689], ["Ga", 0.8122, 0.7013, 0.5832], ["In", 0.7911, 0.1139, 0.2625], ["O", 0.1222, 0.9112, 0.1634], ["Ga", 0.3107, 0.4593, 0.0749], ["O", 0.1895, 0.5472, 0.009], ["Ga", 0.0789, 0.4181, 0.009], ["O", 0.3504, 0.6943, 0.8701], ["O", 0.4041, 0.7855, 0.6196], ["O", 0.4866, 0.9516, 0.4531], ["Ga", 0.0145, 0.916, 0.5065], ["In", 0.9113, 0.7001, 0.3359], ["O", 0.9294, 0.0187, 0.7385], ["Ga", 0.5426, 0.0725, 0.3504], ["O", 0.3146, 0.9752, 0.2973], ["O", 0.6808, 0.6103, 0.6032], ["In", 0.8573, 0.3841, 0.2482], ["O", 0.2544, 0.3912, 0.6341], ["O", 0.4181, 0.5352, 0.4774], ["In", 0.0298, 0.1778, 0.4311], ["O", 0.6304, 0.2109, 0.3479], ["In", 0.6741, 0.825, 0.318], ["O", 0.5266, 0.883, 0.23], ["O", 0.1819, 0.2038, 0.5284], ["O", 0.026, 0.3645, 0.4688], ["In", 0.9208, 0.397, 0.774], ["O", 0.2614, 0.752, 0.3582], ["In", 0.5613, 0.2886, 0.1899], ["Ga", 0.7103, 0.1986, 0.7703], ["O", 0.0838, 0.1601, 0.2559], ["O", 0.0826, 0.7789, 0.897], ["O", 0.0269, 0.264, 0.7142], ["In", 0.4494, 0.3505, 0.4262], ["O", 0.5554, 0.4383, 0.299], ["O", 0.8167, 0.8566, 0.8802], ["O", 0.4114, 0.1456, 0.906], ["O", 0.3611, 0.5726, 0.1825], ["In", 0.6462, 0.8906, 0.8266]]}, "structure_after_r2scan": {"lattice_angstrom": [[11.59, -0.038, -0.2], [-0.038, 11.765, -0.156], [-0.2, -0.156, 11.697]], "sites_fractional": [["O", 0.0895, 0.2624, 0.957], ["O", 0.8244, 0.4035, 0.6216], ["O", 0.9356, 0.5492, 0.2465], ["O", 0.7279, 0.1648, 0.612], ["Ga", 0.4909, 0.9133, 0.6188], ["O", 0.4725, 0.9216, 0.7957], ["In", 0.7933, 0.0029, 0.5873], ["O", 0.634, 0.9324, 0.0185], ["Ga", 0.9099, 0.4642, 0.5052], ["O", 0.5981, 0.3103, 0.7678], ["O", 0.5439, 0.7057, 0.0574], ["O", 0.8849, 0.0247, 0.1481], ["In", 0.3012, 0.0673, 0.4751], ["O", 0.3667, 0.913, 0.0565], ["Ga", 0.045, 0.0541, 0.1345], ["O", 0.7629, 0.4818, 0.8511], ["Ga", 0.498, 0.6317, 0.9099], ["Ga", 0.5145, 0.8525, 0.0823], ["Ga", 0.1776, 0.2601, 0.6788], ["Ga", 0.8645, 0.5648, 0.1041], ["In", 0.1864, 0.8979, 0.9873], ["O", 0.8621, 0.8471, 0.5366], ["In", 0.7548, 0.3545, 0.9915], ["In", 0.1103, 0.6936, 0.5535], ["O", 0.6998, 0.0018, 0.3771], ["Ga", 0.1694, 0.8794, 0.3082], ["In", 0.4209, 0.8215, 0.3385], ["O", 0.6505, 0.9071, 0.6456], ["Ga", 0.1825, 0.4075, 0.4973], ["O", 0.482, 0.5168, 0.7675], ["O", 0.2507, 0.9241, 0.822], ["In", 0.9979, 0.1427, 0.8438], ["O", 0.7188, 0.496, 0.126], ["O", 0.8336, 0.2513, 0.8561], ["O", 0.1643, 0.4004, 0.1454], ["O", 0.6622, 0.0752, 0.8455], ["In", 0.7923, 0.6619, 0.8632], ["Ga", 0.3527, 0.8111, 0.7775], ["O", 0.4818, 0.5001, 0.999], ["O", 0.9442, 0.6157, 0.5164], ["O", 0.0291, 0.4937, 0.8641], ["O", 0.3825, 0.0369, 0.6325], ["In", 0.6187, 0.5572, 0.4373], ["In", 0.1636, 0.6215, 0.8607], ["O", 0.8694, 0.6886, 0.0233], ["O", 0.5447, 0.6864, 0.3244], ["O", 0.1779, 0.5612, 0.4612], ["O", 0.5892, 0.3877, 0.5331], ["O", 0.2173, 0.156, 0.7893], ["O", 0.4241, 0.1703, 0.4013], ["O", 0.2472, 0.1283, 0.0895], ["Ga", 0.2468, 0.2112, 0.9475], ["In", 0.4715, 0.3583, 0.8809], ["O", 0.9204, 0.4185, 0.0606], ["O", 0.8868, 0.7013, 0.7242], ["O", 0.0468, 0.7956, 0.3902], ["O", 0.7548, 0.2579, 0.1551], ["O", 0.8124, 0.7993, 0.2242], ["O", 0.9311, 0.0477, 0.4782], ["In", 0.296, 0.5701, 0.337], ["In", 0.8237, 0.8691, 0.0654], ["In", 0.2287, 0.2631, 0.2223], ["In", 0.6465, 0.4673, 0.698], ["O", 0.3071, 0.3554, 0.9363], ["In", 0.5605, 0.0984, 0.9856], ["O", 0.0832, 0.8492, 0.6296], ["Ga", 0.3604, 0.0385, 0.1569], ["O", 0.87, 0.2413, 0.3649], ["O", 0.7828, 0.4476, 0.4037], ["O", 0.0526, 0.0261, 0.975], ["O", 0.1483, 0.9811, 0.4327], ["O", 0.7513, 0.6902, 0.4188], ["O", 0.5072, 0.107, 0.1652], ["O", 0.3868, 0.3272, 0.1637], ["In", 0.7304, 0.2869, 0.4857], ["O", 0.5888, 0.2792, 0.0035], ["Ga", 0.3446, 0.0476, 0.7852], ["In", 0.5462, 0.5683, 0.1674], ["In", 0.9761, 0.8553, 0.7784], ["In", 0.3681, 0.5789, 0.6413], ["O", 0.6201, 0.7095, 0.8419], ["O", 0.2734, 0.37, 0.3734], ["O", 0.2086, 0.6361, 0.6924], ["Ga", 0.8106, 0.703, 0.5801], ["In", 0.7874, 0.113, 0.2658], ["O", 0.1162, 0.911, 0.1609], ["Ga", 0.3118, 0.4556, 0.0768], ["O", 0.193, 0.5442, 0.0081], ["Ga", 0.0786, 0.419, 0.0059], ["O", 0.3534, 0.695, 0.8762], ["O", 0.4, 0.7731, 0.6295], ["O", 0.4879, 0.9435, 0.4573], ["Ga", 0.0143, 0.9165, 0.5026], ["In", 0.9099, 0.6953, 0.3386], ["O", 0.9202, 0.017, 0.7354], ["Ga", 0.5477, 0.0692, 0.3635], ["O", 0.3161, 0.9777, 0.2929], ["O", 0.6797, 0.611, 0.6046], ["In", 0.8491, 0.3853, 0.2488], ["O", 0.2548, 0.3928, 0.6389], ["O", 0.4234, 0.5385, 0.4767], ["In", 0.0308, 0.1816, 0.4309], ["O", 0.634, 0.2068, 0.3436], ["In", 0.6794, 0.8271, 0.3335], ["O", 0.54, 0.896, 0.2345], ["O", 0.1853, 0.1991, 0.5276], ["O", 0.0301, 0.3691, 0.4729], ["In", 0.9187, 0.3915, 0.7741], ["O", 0.2634, 0.7518, 0.34], ["In", 0.5617, 0.2868, 0.1866], ["Ga", 0.7038, 0.1949, 0.7646], ["O", 0.0825, 0.1601, 0.2551], ["O", 0.0845, 0.7763, 0.8997], ["O", 0.0236, 0.2618, 0.7085], ["In", 0.4487, 0.3508, 0.4222], ["O", 0.5566, 0.4378, 0.2984], ["O", 0.8222, 0.8574, 0.8888], ["O", 0.4041, 0.1408, 0.9048], ["O", 0.364, 0.5692, 0.1839], ["In", 0.6522, 0.8926, 0.8279]]}, "run_times": ["r²SCAN and HSE06 on the channel's crystal in our DFT code (4 atoms): 11 s on 16 vCPUs (Intel Xeon).", "melt, quench and vibrations of the glass with PET-MAD, 6 runs (120 atoms): 2,836 to 3,031 s each on 4 vCPUs (AMD EPYC).", "r²SCAN relaxation of the glass in our DFT code, 6 runs (120 atoms): 208 to 765 s each on 16 vCPUs (Intel Xeon).", "levels of the glass in our DFT code, once with HSE06 and twice with dielectric-dependent PBE0, 6 runs (120 atoms): 506 to 1,258 s each on 16 vCPUs (Intel Xeon).", "melt and quench of the insulator on the channel with PET-MAD, 10 runs (302 atoms): 1,080 to 1,969 s each on 16 vCPUs (AMD EPYC).", "r²SCAN relaxation of the stack in our DFT code, 10 runs (392 atoms): 511 to 1,556 s each on 16 vCPUs (Intel Xeon)."]}